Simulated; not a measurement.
{"formula": "GdH2Br", "space_group": "R-3m", "property": "band gap and magnetic moments under pressure", "method": {"name": "r²SCAN+rVV10, from cells of slightly less and more volume with the shape and atoms relaxed, at 0 K", "program": "dft", "known_error": "In our tests of r²SCAN on nine mostly stiff crystals without moments, the gap's dE/d ln V was on average 1.0 eV from the measured one and its dE/dP 7 meV per GPa, though a soft crystal's error per GPa can be many times that, and those tests say nothing of a magnet's slopes."}, "notes": ["Its molecules, chains or layers are only weakly bound to one another, so the modulus, and any slope per GPa, is rough.", "The remaining notes are on the crystal's structure and ground state.", "The gap in r²SCAN+rVV10 is typically 20 to 30% too narrow, by our tests.", "r²SCAN+rVV10 can choose the wrong magnetic order, or give one to a crystal that really has none."], "caution": "Some of these results are doubtful; see the notes after them.", "structure": {"cell": {"a": 3.791, "c": 30.956}, "sites": [["Gd", "6c", 0, 0, 0.1143], ["H", "6c", 0, 0, 0.187], ["H", "6c", 0, 0, 0.4543], ["Br", "6c", 0, 0, 0.282]], "relaxed_in": "r²SCAN+rVV10", "starting_structure": "a calculated one, made by putting other elements into a structure from the Materials Project or the Crystallography Open Database and relaxing it with the learned potential PET-OMat"}, "values": {"gap_slope_with_pressure_meV_per_GPa": -6.6, "gap_slope_with_log_volume_eV": 0.21, "least_direct_gap_slope_with_log_volume_eV": -0.45, "log_moment_slope_with_log_volume": 0.01, "hydrostatic_bulk_modulus_GPa": 32.7}, "ground_state": {"method": "r²SCAN+rVV10", "program": "dft", "energy_above_hull_meV_per_atom": 0, "band_gap_eV": 1.87, "magnetic_order": "antiferromagnetic"}, "notes_on_the_results": {"notes": ["With 2% less and more volume (steps of 0.02 in ln V), and the shape and atoms relaxed, in the same magnetic order, the pressure changes by +0.74 and −0.57 GPa, which is a bulk modulus of 32.7 GPa. Each 1% of volume changes a by 0.16% and c by 0.67%.", "The r²SCAN+rVV10 gap changes by −3 meV when squeezed and by +5 meV when stretched, so dE/d ln V is 0.21 eV and dE/dP is −6.6 meV per GPa.", "The least direct gap changes by +10 meV when squeezed and by −8 meV when stretched, so its dE/d ln V is −0.45 eV and its dE/dP is 13.7 meV per GPa.", "The integral of the spin density's size, which is 1.79 μB per atom, changes by −0.01% when squeezed and by +0.01% when stretched, so d ln m/d ln V is 0.01.", "A slope of under 1 eV in the volume is within the method's error, so even its sign is unsure."]}, "run_times": {"this_property": ["r²SCAN+rVV10 relaxation in a fixed cell, 9 runs (16 atoms, 150 k-points, spin-polarised): from 21 s (2 steps) to 35 s (4 steps) on 16 vCPUs (Intel Xeon), summing to 4.0 min.", "r²SCAN+rVV10 single point with band energies, 3 runs (16 atoms, 150 k-points, bands at 43 k-points, spin-polarised): 7 to 18 s each on 16 vCPUs, summing to 38 s.", "Together these used 74 vCPU-minutes."]}}